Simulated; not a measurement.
{"formula": "BaZn3ScGaO7", "space_group": "P6_3mc", "property": "orbital make-up of the electronic states", "method": {"name": "r²SCAN, with Löwdin's projections of the states", "program": "our DFT code", "known_error": "In our tests on 61 crystals, our DFT code and VASP agreed within 0.05 eV on a centre and 1 point on a share nine times in ten, but another choice of orbitals often changes a share by 10 to 60% of itself, and typically moves a centre by 0.1 eV, or by 0.3 for an early metal's d and 0.7 for a metal's p."}, "notes": ["Our DFT code projects the states on free atoms' orbitals, made orthogonal by Löwdin's method, and our own script averages over energy, so counts and shares are approximate.", "A shell's centre is the mean energy of the middle 80% of its filled states, over all its element's atoms, and its marks are the means around their 10% and 90% points. Its count includes its share of the bonds, so a formally empty shell has one too.", "What a shell has below the lowest energy that is counted, as in the 2s bands of N, O and F, is left out, so its count can be short.", "In our tests against measurement (in arXiv:1505.05245 and arXiv:2007.11150), r²SCAN put the d states of Zn and Cd 1.6 to 3.2 eV too high.", "Energies are from the valence-band top, and states are counted down to −12 eV, or −17 for Ba 5p, Zn 3d and Ga 4s. A shell may have gaps between its marks, so its centre is a mean and needn't be a level. Weight in a distant band can pull a mark far out, and the centre too.", "The shares of the highest filled and the lowest empty state are means over any states that are degenerate with them. Those within 0.3 eV can differ, since a flatter band nearby can outweigh that state.", "The empty d shell of Ba is projected on for the shares, and not for the counts.", "The d shells of Ba and Sc are wide enough to take in part of the neighbours' states, so their weight in the filled states can be too high.", "These states are calculated without spin–orbit coupling, which would split Ba 5p.", "The remaining notes are on the crystal's structure and ground state.", "The gap in r²SCAN is typically 20 to 30% too narrow, by our tests."], "caution": "Some of these results are doubtful; see the notes after them.", "values": {"filled_shells": {"Ba 5p": {"electrons_per_atom": 5.9, "centre_eV": -11.53, "lower_mark_eV": -11.6, "upper_mark_eV": -11.4}, "Zn 3d": {"electrons_per_atom": 9.9, "centre_eV": -4.44, "lower_mark_eV": -5.4, "upper_mark_eV": -1.8}, "Sc 3d": {"electrons_per_atom": 1.2, "centre_eV": -2.69, "lower_mark_eV": -5.2, "upper_mark_eV": -1.0}, "Ga 4s": {"electrons_per_atom": 0.5, "centre_eV": -5.88, "lower_mark_eV": -6.6, "upper_mark_eV": -3.8}, "Ga 4p": {"electrons_per_atom": 0.8, "centre_eV": -3.94, "lower_mark_eV": -5.8, "upper_mark_eV": -2.0}, "O 2p": {"electrons_per_atom": 5.2, "centre_eV": -2.48, "lower_mark_eV": -5.3, "upper_mark_eV": -0.6}}, "shares_within_0.3_eV_of_the_valence_band_top_percent": {"O 2p": 79, "Zn 3d": 18, "Sc 3d": 1, "the rest": 2}, "shares_within_0.3_eV_of_the_conduction_band_bottom_percent": {"O 2p": 11, "Ga 4s": 9, "the rest": 79}, "shares_of_the_highest_filled_state_percent": {"O 2p": 79, "Zn 3d": 18, "Ba 5d": 1, "Sc 3d": 1, "the rest": 2}, "shares_of_the_lowest_empty_state_percent": {"Ga 4s": 8, "O 2p": 8, "the rest": 83}}, "structure": {"cell": {"a": 6.202, "c": 10.072}, "sites": [["Ba", "2b", "1/3", "2/3", 0], ["Zn", "6c", 0.1729, 0.8271, 0.3213], ["Sc", "2b", "1/3", "2/3", 0.6409], ["Ga", "2a", 0, 0, 0.0724], ["O", "2a", 0, 0, 0.2562], ["O", "6c", 0.1643, 0.8357, 0.5163], ["O", "6c", 0.4914, 0.5086, 0.7579]], "relaxed_in": "r²SCAN", "starting_structure": "a calculated one from the Materials Project"}, "ground_state": {"method": "r²SCAN", "program": "our DFT code", "energy_above_hull_meV_per_atom": 0, "magnetic_order": "none"}, "notes_on_the_results": {"notes": ["The highest energy at which Ba 5p holds most of the states is −11.38 eV, and the next band begins 4.65 eV above that.", "The rest of the states lies in shells that aren't named, such as most elements' outer s, or in no orbital, as between the atoms. At the conduction-band bottom it is so large that the named shells are a poor description. Most metals' empty p shells aren't projected on, so their neighbours' counts and shares take in part of that weight."]}, "run_times": {"this_property": ["Our DFT code, r²SCAN single point with density of states, 2 runs (26 atoms, 75 k-points, 726-point k-mesh for the density of states): 26 to 49 s each on 16 vCPUs.", "Of these, the runs added for the analysis of the shells used 6.9 vCPU-minutes.", "Of these, the runs added for the analysis of the band edges used 13 vCPU-minutes."]}}